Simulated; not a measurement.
{"reaction": "[AlMe2(NEtMe)]2 → 2 AlMe2(NEtMe)", "what": "Splitting the dimer of (ethylmethylamido)dimethylaluminium, in the gas", "ligands": {"Me": "methyl", "NEtMe": "ethylmethylamido"}, "about": "Each species is calculated as one uncharged molecule in vacuum, in its lowest form found, whatever its form in a real solid, liquid or vapour. Molecules are chosen to fill series, and some have never been made.", "series": ["Splitting the dimer of MMe2(NEtMe), in the gas", "Splitting the dimer of Al(NEtMe)Z2, in the gas", "Splitting the dimer of AlMe2Z, in the gas"], "method": {"program": "The DFT code, in Gaussian basis sets, with all electrons and scalar relativity (X2C).", "structures": "Shapes, conformers and spins were searched with the learned potential OrbMol-v2. The lowest few of each spin were then relaxed in PBE0-D3(BJ), which also gave the harmonic vibrations. That used x2c-TZVPPall on C and H, and the energies' basis on other atoms.", "energies": "Single points on those structures, each with a search for lower electronic states, in x2c-TZVPPall (quadruple zeta from K on) with added diffuse functions, and with no counterpoise correction. Open shells are unrestricted, and so is a singlet where that lowers it. Each species has the spin that is lowest in ωB97M-V, which is the main method. ωB97M(2) is a double hybrid.", "CCSD(T)": "On restricted Hartree–Fock orbitals, in x2c-TZVPPall, plus MP2's change on going to x2c-QZVPPall with added diffuse functions. Hf to Hg instead have cc-pwCVTZ-PP and cc-pwCVQZ-PP, with core potentials. The valence is correlated, with any shells just under it, and the rest is frozen. It isn't extrapolated to a complete basis.", "thermal_terms": "An ideal gas at 1 bar, of rigid rotors with PBE0-D3(BJ)'s unscaled harmonic vibrations. The entropy of modes under about 100 cm⁻¹ is damped by Grimme's formula. Only one conformer counts, so entropies and free energies of floppy molecules are rough. All the methods share these terms, and the spin–orbit shift.", "charges_and_bond_orders": "Intrinsic charges and spin populations come from the DFT code's own form of intrinsic atomic orbitals, and bond orders are Wiberg–Mayer indices in similar orbitals.", "spin_orbit_coupling": "Only degenerate radicals' first-order lowering is counted, from their PBE0 orbitals, or for a free atom from the DFT code's built-in PBE atom."}, "check_against_measurements": "This reaction counts as unchecked, as the check had too few cases like it. On 20 measured enthalpies of splitting dimers (halides of Li, Na, K, Al, Ga, In, Sn and Fe, and Al2Me6), ωB97M-V is off by a mean of 5 kJ/mol (3.1%), and passes the marks that were set beforehand.", "check_of_the_search": "Of 139 random reactions that were searched again, with 2.5 times the effort and other random starts, 0 of 263 species and 2 of 32 saddles came out over 4 kJ/mol lower. The largest fall in a barrier was 41 kJ/mol (13%). The reaction enthalpies moved by a mean of 0.1 kJ/mol (0.04%). That leaves out 1 whose repeat hadn't ended.", "products_less_reactants": {"enthalpy_at_298_K_kJ_per_mol": {"ωB97M-V": 234.0, "PBE0-D3(BJ)": 231.7, "r²SCAN-D4": 229.1, "ωB97M(2)": 229.2, "CCSD(T)": 231.8}, "agreement": "The 5 values agree on its sign. They span 5 kJ/mol, or 2% of ωB97M-V's.", "its_parts_kJ_per_mol": {"ωB97M-V electronic energy": 242.2, "spin–orbit shift": 0.0, "PBE0-D3(BJ) zero-point energy": -12.4, "heating to 298 K": 4.2}, "PBE0-D3(BJ)_entropy_at_298_K_J_per_mol_K": 247, "ωB97M-V_Gibbs_energy_at_1_bar_kJ_per_mol": {"298 K": 160, "500 K": 114, "700 K": 70}, "D3(BJ)_dispersion's_part_of_PBE0's_value_kJ_per_mol": 46.7}, "ceilings_on_the_rate": {"method": "A rough ceiling, as no path was searched: the equilibrium constant, times the rate at which the two products would rejoin if every collision of hard spheres 5 Å across did so, and at most kT/h. A barrier to rejoining, a change of spin or the need to line up makes the real rate lower, perhaps by powers of ten. It's the forward rate alone, in the high-pressure limit, so a small molecule at a reactor's pressure can be far slower, and a surface far faster. The rates aren't checked against measurements, and an error of 10 kJ/mol changes one 8-fold at 300 °C. The methods share their entropies, whose error can be tenfold too, and isn't in the spread.", "200 °C": {"log10_of_the_rate_per_s": {"ωB97M-V": -3.8, "PBE0-D3(BJ)": -3.6, "r²SCAN-D4": -3.3, "ωB97M(2)": -3.3, "CCSD(T)": -3.6}, "spread_across_methods_in_powers_of_ten": 0.5, "in_ωB97M-V": {"set_by": "the products' parting", "ΔH_kJ_per_mol": 232, "log10_of_the_prefactor_of_exp(−ΔH/RT)_per_s": 21.7}}, "300 °C": {"log10_of_the_rate_per_s": {"ωB97M-V": 0.5, "PBE0-D3(BJ)": 0.7, "r²SCAN-D4": 0.9, "ωB97M(2)": 0.9, "CCSD(T)": 0.7}, "spread_across_methods_in_powers_of_ten": 0.4, "in_ωB97M-V": {"set_by": "the products' parting", "ΔH_kJ_per_mol": 230, "log10_of_the_prefactor_of_exp(−ΔH/RT)_per_s": 21.4}}, "400 °C": {"log10_of_the_rate_per_s": {"ωB97M-V": 3.4, "PBE0-D3(BJ)": 3.6, "r²SCAN-D4": 3.8, "ωB97M(2)": 3.8, "CCSD(T)": 3.6}, "spread_across_methods_in_powers_of_ten": 0.4, "in_ωB97M-V": {"set_by": "the products' parting", "ΔH_kJ_per_mol": 229, "log10_of_the_prefactor_of_exp(−ΔH/RT)_per_s": 21.2}}}, "species": [{"species": "[AlMe2(NEtMe)]2", "name": "(ethylmethylamido)dimethylaluminium dimer", "formula": "C10H28Al2N2", "spin": "singlet", "starts_relaxed": {"by the learned potential": 64, "by DFT, until clearly higher": 3}, "in_PBE0-D3(BJ)": {"bonds_to_the_centre": [{"ligand": "Me", "count": 4, "distances_Å": {"Al–C": 1.966}, "bond_order": 0.81, "relaxed_force_constant_N_per_m": 219, "ligand's_intrinsic_charge_e": -0.4}, {"ligand": "NEtMe", "count": 2, "binds": "bridging", "distances_Å": {"Al–N": [1.972, 1.977]}, "sum_of_those_bonds'_orders": 1.0, "ligand's_intrinsic_charge_e": -0.28}], "angles_degrees": {"C–Al–C": [118], "C–Al–N": [110, 111, 113], "N–Al–N": [88]}, "distance_between_the_centres_Å": 2.783, "bond_order_between_the_centres": 0.06, "centre's_charge_e": {"intrinsic": 1.08, "Bader": 2.38}, "dipole_moment_D": 0.74, "highest_filled_level_eV": -6.99, "orbital_gap_eV": 6.65, "zero_point_energy_kJ_per_mol": 966.9, "entropy_at_298_K_J_per_mol_K": 635, "strongest_harmonic_infrared_bands_[cm⁻¹,km/mol]": [[711, 642], [881, 112], [1223, 189], [3024, 124], [3129, 110]], "atoms_Å": "Al 0.000 0.000 0.000; C -0.677 0.630 -1.735; H -1.585 1.237 -1.682; H -0.896 -0.213 -2.399; H 0.081 1.234 -2.245; C 1.694 -1.003 0.039; H 1.594 -1.949 -0.503; H 2.049 -1.250 1.043; H 2.497 -0.449 -0.457; C -2.015 -3.092 2.222; C -1.098 -2.398 1.231; N -1.373 -0.965 1.045; C -2.718 -0.762 0.496; H -3.048 -3.127 1.875; H -1.997 -2.588 3.191; H -1.686 -4.121 2.375; H -1.164 -2.906 0.259; H -0.065 -2.498 1.565; H -2.872 0.287 0.244; H -2.855 -1.344 -0.422; H -3.500 -1.045 1.204; Al -0.976 0.182 2.599; C -2.590 0.996 3.373; H -3.292 1.410 2.644; H -2.328 1.808 4.060; H -3.143 0.259 3.965; C 0.309 -0.689 3.810; H 0.760 0.044 4.486; H 1.133 -1.198 3.302; H -0.181 -1.433 4.446; C 2.139 2.582 0.842; C 1.305 1.833 1.865; N -0.018 1.408 1.381; C -0.836 2.571 1.022; H 1.703 3.546 0.578; H 2.255 1.998 -0.074; H 3.136 2.772 1.243; H 1.177 2.461 2.757; H 1.844 0.942 2.186; H -1.854 2.262 0.784; H -0.894 3.278 1.856; H -0.444 3.098 0.149"}}, {"species": "AlMe2(NEtMe)", "name": "(ethylmethylamido)dimethylaluminium", "formula": "C5H14AlN", "spin": "singlet", "starts_relaxed": {"by the learned potential": 32, "by DFT, until clearly higher": 2}, "in_PBE0-D3(BJ)": {"bonds_to_the_centre": [{"ligand": "Me", "count": 2, "distances_Å": {"Al–C": 1.956}, "bond_order": 0.83, "relaxed_force_constant_N_per_m": 228, "ligand's_intrinsic_charge_e": -0.38}, {"ligand": "NEtMe", "count": 1, "distances_Å": {"Al–N": 1.781}, "bond_order": 0.93, "relaxed_force_constant_N_per_m": 370, "ligand's_intrinsic_charge_e": -0.37}], "angles_degrees": {"C–Al–C": [125], "C–Al–N": [117]}, "centre's_charge_e": {"intrinsic": 1.14, "Bader": 2.33}, "dipole_moment_D": 0.22, "highest_filled_level_eV": -6.13, "orbital_gap_eV": 5.76, "zero_point_energy_kJ_per_mol": 477.3, "entropy_at_298_K_J_per_mol_K": 441, "strongest_harmonic_infrared_bands_[cm⁻¹,km/mol]": [[711, 108], [751, 131], [1224, 140], [2982, 104], [3123, 99]], "atoms_Å": "Al 0.000 0.000 0.000; C -0.239 1.826 -0.660; H -1.284 2.029 -0.914; H 0.071 2.573 0.075; H 0.343 2.002 -1.569; C 0.817 -0.480 1.712; H 1.032 0.398 2.325; H 0.170 -1.141 2.297; H 1.760 -1.015 1.567; C -1.753 -3.413 -0.362; C -0.433 -2.726 -0.682; N -0.557 -1.330 -1.045; C -1.167 -1.123 -2.337; H -2.253 -2.911 0.469; H -1.587 -4.456 -0.082; H -2.431 -3.405 -1.217; H 0.223 -2.803 0.190; H 0.069 -3.274 -1.494; H -2.211 -1.459 -2.376; H -0.623 -1.660 -3.127; H -1.160 -0.062 -2.595"}}], "notes_on_the_results": {"remarks": ["The dimer is bridged by 2 NEtMe."]}, "run_times": ["search over shapes, conformers and spins, with the learned potential OrbMol-v2, 2 runs (21 to 42 atoms): 209 to 1,308 s each on 4 vCPUs (AMD EPYC).", "PBE0-D3(BJ) relaxations and vibrations, in the DFT code (42 atoms): 623 s on 16 vCPUs (AMD EPYC).", "single points in four functionals, with PBE0's charges and bond orders, in the DFT code (42 atoms): 308 s on 16 vCPUs (AMD EPYC).", "PBE0-D3(BJ) relaxations and vibrations, in the DFT code (21 atoms): 116 s on 8 vCPUs (AMD EPYC).", "single points in four functionals, with PBE0's charges and bond orders, in the DFT code (21 atoms): 83 s on 8 vCPUs (AMD EPYC).", "CCSD(T) in a triple-zeta basis, and MP2 in a quadruple-zeta one, in the DFT code (42 atoms): 102 s on one H200.", "CCSD(T) in a triple-zeta basis, and MP2 in a quadruple-zeta one, in the DFT code (21 atoms): 293 s on 16 vCPUs (AMD EPYC)."]}